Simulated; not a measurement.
{"formula": "GaSb", "space_group": "F-43m", "property": "a dopant's or impurity's charge states, levels and formation energy", "of": {"defect": "Gd on Ga's site"}, "series": ["Guests on Ga's site in GaSb (F-43m)", "Gd on Ga's site in different crystals"], "results": {"r²SCAN+rVV10": {"method": {"name": "r²SCAN+rVV10 supercell at one k-point, searched from several starting structures in PBEsol, corrected for its size, and set against HSE06's band edges, with the energies of the states that are stable or nearly so from a larger supercell of 128 atoms at four k-points, with the 4f electrons of Gd held in the core, as many as Gd³⁺ has", "program": "VASP 6.6.1 for the supercells and the alignment of the band edges, and our DFT code for the host's permittivities, gap in HSE06 and competing phases, with our own scripts for the search, the relaxations and the size correction", "known_error": "As it's run here, against 16 measured levels of s and p elements on a site (12 in Si or Ge), this method was 0.09 eV off on average, or 7% of the gap (34% at worst), where guessing mid-gap is 31% off. That passed our mark. It gave no value for 2 more. The tests of the method as it's run here weren't blind: the calculation, and our rules for which values count, were refined after results on those cases had been seen, though nothing was fitted to them. Any level at which the 4f shell of Gd gains or loses an electron is missing, and so is any charge that needs one. Formation energies were checked only for 8 interstitial 3d metals in Si, and were 0.43 eV (16%) from measured ones on average, and mostly too low.", "formation_energies": "They are VASP's, all raised by 0.02 eV, which is our DFT code's difference from it on single points at a charge of 0, each with its own elements. That is because VASP's PAW files here are lighter."}, "values": {"host_band_gap_in_HSE06_eV": 0.88, "stable_charges": [0], "transition_levels": [], "formation_energy_with_fermi_level_at_valence_band_top_eV": {"0": 2.42, "-1": 3.53, "-2": 4.92}, "formation_energy_with_fermi_level_in_mid_gap_eV": 2.42, "growth_for_these_energies": {"favours_the_defect": "most", "chemical_potentials_from_elements_at_0_K_eV": {"Gd": -2.83, "Ga": -0.42}, "in_equilibrium_with": ["solid GdSb from the Materials Project"]}}, "bader_charges": {"method": "Bader's partition of r²SCAN+rVV10's density in our DFT code, on VASP's structures and spins, in units of e. They are usually much smaller than formal charges.", "by_the_cell's_charge": {"0": {"guest": 1.52, "atom_that_it_replaces": 0.37, "nearest_neighbours": [{"element": "Ga", "count": 3, "mean_charge": 0.19, "in_the_perfect_crystal": 0.37}, {"element": "Sb", "count": 6, "mean_charge": -0.51, "in_the_perfect_crystal": -0.37}]}}}, "second_code": {"method": "Our DFT code repeated the stable states in r²SCAN+rVV10 as single points on VASP's structures and spins, with its own PAW files and its own energies of the elements. It then searched each for a lower electronic state, with the spin free and the atoms held. The structures, the band edges, any change in a larger supercell and any hydrogen-like estimate are taken from the first calculation, so those aren't checked.", "formation_energy_from_the_elements_in_mid_gap": {"VASP_eV": -0.01, "dft_eV": 0.01}, "search_by_charge": {"0": "It found no state more than 0.05 eV lower."}}}, "HSE06": {"method": {"name": "HSE06 supercell at one k-point, with the atoms relaxed from where r²SCAN+rVV10 left them after a search in PBEsol, and corrected for its size, with r²SCAN+rVV10's changes of energy in a larger supercell of 128 atoms at four k-points, with the 4f electrons of Gd held in the core, as many as Gd³⁺ has", "program": "Our DFT code, after the semilocal runs in VASP 6.6.1, with our own scripts for the search, the relaxations and the size correction", "known_error": "As it's run here, against 18 measured levels of s and p elements on a site (13 in Si or Ge), this method was 0.08 eV off on average, or 9% of the gap (36% at worst), and mostly too high, where guessing mid-gap is 32% off. That passed our mark. The tests of the method as it's run here weren't blind: the calculation, and our rules for which values count, were refined after results on those cases had been seen, though nothing was fitted to them. Any level at which the 4f shell of Gd gains or loses an electron is missing, and so is any charge that needs one."}, "values": {"host_band_gap_eV": 0.88, "stable_charges": [0], "transition_levels": []}, "second_code": {"method": "For a random sample, VASP repeated this study in HSE06 with its own PAW files, from the same structures of r²SCAN's, which it relaxed. It shares the host's gap, the step from the supercell's k-point to the valence-band top, the permittivity and r²SCAN's changes in a larger supercell. It tried only the spins that r²SCAN had, and made no search for a lower state."}}, "DD-RSH-CAM": {"method": {"name": "DD-RSH-CAM supercell at one k-point, with the atoms relaxed from where r²SCAN+rVV10 left them after a search in PBEsol, and corrected for its size, with r²SCAN+rVV10's changes of energy in a larger supercell of 128 atoms at four k-points, with the 4f electrons of Gd held in the core, as many as Gd³⁺ has", "program": "Our DFT code, after the semilocal runs in VASP 6.6.1, with our own scripts for the search, the relaxations and the size correction", "known_error": "As it's run here, against 16 measured levels of s and p elements on a site (13 in Si or Ge), this method was 0.10 eV off on average, or 10% of the gap (42% at worst), and mostly too high, where guessing mid-gap is 31% off. That passed our mark. It gave no value for 2 more. The tests of the method as it's run here weren't blind: the calculation, and our rules for which values count, were refined after results on those cases had been seen, though nothing was fitted to them. Any level at which the 4f shell of Gd gains or loses an electron is missing, and so is any charge that needs one."}, "values": {"host_band_gap_eV": 1.01, "stable_charges": [0], "transition_levels": []}, "second_code": {"method": "For a random sample, VASP repeated this study in DD-RSH-CAM with its own PAW files, from the same structures of r²SCAN's, which it relaxed. It shares the host's gap, the step from the supercell's k-point to the valence-band top, the permittivity and r²SCAN's changes in a larger supercell. It tried only the spins that r²SCAN had, and made no search for a lower state."}}}, "formation_energy_from_the_elements_in_mid_gap": {"about": "The guest comes from its element at 0 K, and any atom that it replaces returns to its own, so no compound limits their chemical potentials. The Fermi level is in the middle of HSE06's gap, and each method has its own lowest charge there. The elements have r²SCAN's structures and magnetic orders in each method, but for weak moments and moves worth under 0.05 eV, and any change that r²SCAN found in a larger supercell is added in each. Unless it's noted otherwise, the r²SCAN and rev-vdW-DF2 values are VASP's, shifted by our DFT code's difference from it on single points in r²SCAN. The HSE06 value comes from the same code and supercells as its levels, with no dispersion forces. The rev-vdW-DF2 value comes from single points in VASP on r²SCAN's structures and spins, at each charge within 0.5 eV of the lowest in r²SCAN. HSE06's and rev-vdW-DF2's formation energies haven't been checked against measurements. The 4f electrons of Gd are held in the core, in the metal too, which may move all these values alike by some tenths of an eV.", "r²SCAN+rVV10": {"program": "VASP, shifted towards our DFT code", "charge": 0, "energy_eV": 0.01}, "HSE06": {"program": "our DFT code", "charge": 0, "energy_eV": 0.22, "by_charge_with_fermi_level_at_valence_band_top_eV": {"0": 0.22}}, "rev-vdW-DF2": {"program": "VASP, shifted towards our DFT code", "charge": 0, "energy_eV": -0.02}, "agreement": {"on_the_sign": "too near zero to tell", "spread_eV": 0.24}}, "explaining_quantities": {"about": "These are for the first supercell, and the charges that came out stable, except those whose energy is only an estimate. Each functional relaxes from the last one's structure, and stops once it's predicted to gain under 8 meV more (16 in r²SCAN, after its first step), so distances may be a few hundredths of an Å off its own minimum, or still the last one's. One k-point can split bonds that should be equal, by as much as 6% for a soft centre in a narrow gap, and so a splitting of that size doesn't show a real distortion. A guest's move off its site may be false too. Orbitals are Kohn–Sham ones at the supercell's one k-point, which misses the band edges, and count from that functional's own valence-band top with no correction for the cell's charge, so they aren't transition levels. The nearest atoms needn't all be bonded.", "host_band_edges_on_r²SCAN+rVV10's_structure_with_the_mean_potentials_aligned": {"r²SCAN+rVV10": {"valence_band_top_eV": 0.0, "conduction_band_bottom_eV": 0.5}, "HSE06": {"valence_band_top_eV": -0.2, "conduction_band_bottom_eV": 0.67}}, "host_static_permittivity_in_r²SCAN_principal_values": [16.3, 16.3, 16.3], "r²SCAN+rVV10": {"moments_and_shares": "within VASP's atomic spheres", "nearest_atoms_of_the_replaced_atom_Å": {"Sb": [2.64, 2.64, 2.64, 2.64]}, "by_charge": {"0": {"nearest_atoms_Å": {"Sb": [2.94, 2.94, 2.96, 3.26, 3.3, 3.3], "Ga": [2.99, 2.99, 3.02]}, "guest_off_its_site_Å": 2.24, "largest_move_of_a_host_atom_Å": 0.55, "the_cell's_moment_μB": 0, "highest_filled_orbital": {"eV": -0.1, "percent_on_the_guest": 4}, "lowest_empty_orbital": {"eV": 0.99, "percent_on_the_guest": 36}}}}, "HSE06": {"moments_and_shares": "Hirshfeld's and Voronoi's, in our DFT code", "nearest_atoms_of_the_replaced_atom_Å": {"Sb": [2.64, 2.64, 2.64, 2.64]}, "by_charge": {"0": {"nearest_atoms_Å": {"Sb": [2.94, 2.94, 2.96, 3.26, 3.3, 3.3], "Ga": [3.01, 3.01, 3.04]}, "guest_off_its_site_Å": 2.22, "largest_move_of_a_host_atom_Å": 0.57, "the_cell's_moment_μB": 0, "highest_filled_orbital": {"eV": -0.14, "percent_on_the_guest": 2}, "lowest_empty_orbital": {"eV": 1.39, "percent_on_the_guest": 20}}}}, "DD-RSH-CAM": {"moments_and_shares": "Hirshfeld's and Voronoi's, in our DFT code", "nearest_atoms_of_the_replaced_atom_Å": {"Sb": [2.64, 2.64, 2.64, 2.64]}, "by_charge": {"0": {"nearest_atoms_Å": {"Sb": [2.93, 2.93, 2.95, 3.24, 3.28, 3.29], "Ga": [3.01, 3.01, 3.05]}, "guest_off_its_site_Å": 2.22, "largest_move_of_a_host_atom_Å": 0.66, "the_cell's_moment_μB": 0, "highest_filled_orbital": {"eV": -0.11, "percent_on_the_guest": 2}, "lowest_empty_orbital": {"eV": 1.3, "percent_on_the_guest": 21}}}}}, "structure": {"host": {"relaxed_in": "r²SCAN+rVV10", "relaxed_by": "our DFT code", "cell": {"a": 6.105}, "sites": [["Ga", "4a", 0, 0, 0], ["Sb", "4c", 0.25, 0.25, 0.25]], "starting_structure": "a calculated one from the Materials Project"}, "defect_in_r²SCAN+rVV10": {"supercell_vectors_Å": [[9.157, 0.0, -9.157], [0.0, 9.157, -9.157], [9.157, 9.157, 0.0]], "the_16_nearest_atoms_from_the_guest_by_charge_Å": {"0": [["Sb", -0.25, -0.18, 2.92], ["Sb", 2.92, -0.17, -0.25], ["Sb", -0.12, 2.96, -0.12], ["Ga", -1.88, -1.8, 1.47], ["Ga", 1.48, -1.79, -1.88], ["Ga", -1.81, 1.61, -1.81], ["Sb", -0.24, -3.24, -0.24], ["Sb", -3.28, -0.15, -0.24], ["Sb", -0.23, -0.16, -3.29], ["Sb", 2.46, 2.59, 2.46], ["Ga", 4.37, -1.75, 1.26], ["Ga", 1.26, -1.75, 4.37], ["Ga", -1.81, 1.33, 4.37], ["Ga", 4.38, 1.34, -1.81], ["Ga", 1.28, 4.43, -1.77], ["Ga", -1.77, 4.43, 1.29]]}}}, "notes": {"on all the methods": ["Charges from +2 to −4 were calculated, in a supercell of 54 atoms whose images lie 12.9 Å apart. There, at one mean-value k-point, away from Γ, VASP relaxed 85 defect structures with PBEsol, and then, with r²SCAN+rVV10, the best at each charge that the defect held. A relaxation stops, often at its first step in the second functional, once it is predicted to gain under 4 meV more in the first or 8 meV in the second (16 after its first step), and that gain is counted. One that runs out of steps may have up to 50 meV left. The size correction (after Kumagai and Oba) uses a static permittivity of 16.3. Across a direct gap of only 0.53 eV that permittivity may be too large, and so the correction too small. Of the structures in PBEsol, 48 began from random distortions, at charges of +2, +1, 0 and −1, and 16 of these came to no usable end. Where PBEsol left other forms near the best there, the lowest few were relaxed in r²SCAN+rVV10 too. Last, seven in PBEsol began from the best structure of a nearby charge. That stage found no clearly lower state that is counted.", "The 4f electrons of Gd are held in the core, so any band edge, level or trapping that they would bring is left out.", "At a charge of 0 it has moved so far that it is really an interstitial beside a vacancy.", "An electron that might trap itself beside it wasn't sought.", "Only the nearest neighbours are listed, so longer bonds may be left out.", "Every value leaves out spin–orbit coupling, which in r²SCAN+rVV10 narrows the host's gap by 0.22 eV (42%).", "The host was relaxed with its symmetry kept. On a coarser k-mesh that both codes took, VASP's gap with the supercell's PAW files differs from our DFT code's in HSE06 by +0.007 eV (+0.8%), and in DD-RSH-CAM by +0.060 eV (+5.9%). The conduction-band bottom is set by our DFT code's gap, so depths below it from VASP's cells would change by as much against VASP's own.", "DD-RSH-CAM's share of exact exchange comes from the electronic permittivity in r²SCAN, and wasn't made self-consistent. Fitted to the screening in the random-phase approximation on r²SCAN's bands, its inverse range is 1.16 Å⁻¹.", "The search can still miss a lower structure. In 91 settled defects of a random sample, twelve further random starting structures at each charge that they held lowered the least energy at some Fermi level by over 0.1 eV in 11, in r²SCAN's first supercell. The median of those falls was 0.4 eV (17% of the gap), and the largest 1.9 eV. Counting unstable charges too, 27 of 424 states fell by over 0.1 eV. This record's values include no such further random structures.", "To scale any error here, 0.1 eV is 11% of this crystal's gap in HSE06. The tests and other runs of ours that the methods' notes cite mostly used earlier builds of the programs."], "on r²SCAN+rVV10": ["Aligned by the mean electrostatic potential, HSE06's valence-band top lies 0.20 eV below r²SCAN+rVV10's, and its conduction-band bottom 0.18 eV above r²SCAN+rVV10's, whose gap is 0.50 eV with the supercell's settings. Unless it is said below, a deep level stays put while those edges move, so its depth changes by that edge's shift.", "With r²SCAN+rVV10, VASP also relaxed the states that are stable or nearly so in a larger supercell, of 128 atoms whose images lie 17.3 Å apart, and corrected them likewise. That changed their energies by +0.24 eV at 0 and +0.20 eV at −1. In that cell they and the perfect crystal were last relaxed with four k-points in place of one, which by itself changed their energies by up to 0.07 eV. But at −1 the run with four can't be used, as it didn't finish, moved the far atoms too or brought one of the defect's levels into a band. So the energy there is less sure, and takes that change from the nearest charge that has its own. The results include those changes, while the structures are the first cell's. Any other charge takes the change of the nearest one that was repeated. Counting from the valence-band top, the first cell alone gave no level in the gap. A still larger cell might move the formation energy by up to as much again, either way.", "The defect is neutral at every Fermi level, with no level in the gap. No positive state was found to be stable in the gap (though the crossing (+1/0) lies only 0.47 eV inside the valence band). No negative state was found to be stable in the gap (though the crossing (0/−1) lies only 0.23 eV inside the conduction band).", "At a charge of 0, it has 6 Sb at 2.94 to 3.30 Å and 3 Ga at 2.99 to 3.02 Å, where Ga had 4 Sb at 2.64 Å (of which 1 Sb is now 4.34 Å away), and lies 2.2 Å off the site.", "At a charge of +2 it or the atoms near it can rearrange, but the best such structure that was found misses being stable by 0.50 eV where it comes nearest: it has 6 Sb at 2.98 to 3.64 Å, where Ga had 4 Sb at 2.64 Å, and lies 1.3 Å off the site, and 2 Sb atoms have moved 0.8 Å away from the defect's site.", "These numbers aren't settled, and are only for information. With the Fermi level at the valence-band top, the formation energy came out at 2.92 eV at a charge of +2.", "With the Fermi level at the valence-band top, the formation energy is 6.59 eV at a charge of −3 and 8.16 eV at −4. By these runs those charges are never stable, and in a larger cell the defect may not keep them.", "At a charge of +1, where it isn't stable, the last carriers may be the band's own, which only so small a cell holds near the defect.", "The chemical potentials rest on energies at 0 K in r²SCAN+rVV10, by our DFT code, of the elements, the host and any competing phases, each relaxed within its symmetry and searched for lower magnetic states in small cells. Those phases were picked from lists of known and predicted crystals by earlier calculations and learned potentials' estimates, so one may have been missed. Unmeasured cells that seem to be only the host with a little of the guest weren't counted.", "The formation energy depends only on the difference between the two chemical potentials, and other pairs may give the same.", "In our DFT code's runs too the 4f electrons of Gd were held in the core, which can put a potential that is counted from the metal some tenths of an eV off."], "on HSE06": ["Our DFT code then relaxed the perfect cell and seven of the defect's structures in HSE06, on the same lattice but without dispersion forces. The perfect cell's atoms hardly moved. The valence-band top is the perfect cell's highest level, moved by HSE06's step from its k-point to the true top, and the gap of 0.9 eV is HSE06's by our DFT code.", "At each structure's end our DFT code searched for a lower electronic state, with the net spin free. The atoms were held in that search, so it can miss a state that is lower only once they have moved. For the states that count it found none more than 0.03 eV lower.", "With r²SCAN+rVV10, VASP also relaxed the states that are stable or nearly so in a larger supercell, of 128 atoms whose images lie 17.3 Å apart, and corrected them likewise. That changed their energies by +0.24 eV at 0 and +0.20 eV at −1. In that cell they and the perfect crystal were last relaxed with four k-points in place of one, which by itself changed their energies by up to 0.07 eV. But at −1 the run with four can't be used, as it didn't finish, moved the far atoms too or brought one of the defect's levels into a band. So the energy there is less sure, and takes that change from the nearest charge that has its own. HSE06 wasn't run in that cell, and its energies at those charges are given the same changes. Any other charge takes the change of the nearest one that was repeated.", "The defect is neutral at every Fermi level, with no level found in the gap. No positive state was found to be stable in the gap (though the crossing (+2/0) lies only 0.11 eV inside the valence band). No negative state was found to be stable in the gap (though the crossing (0/−1) lies only 0.30 eV inside the conduction band).", "Counting from the valence-band top, the study from r²SCAN+rVV10's energies, in the same gap, has no level in the gap.", "At a charge of 0, it has 6 Sb at 2.94 to 3.30 Å and 3 Ga at 3.01 to 3.04 Å, where Ga had 4 Sb at 2.64 Å (of which 1 Sb is now 4.29 Å away), and lies 2.2 Å off the site.", "At a charge of +2 it can rearrange, but the best such structure that was found misses being stable by 0.23 eV where it comes nearest: it has 4 Sb at 2.99 to 3.14 Å, where Ga had 4 Sb at 2.64 Å, and lies 1.3 Å off the site, and 2 Sb atoms have moved 0.8 Å away from the defect's site.", "The defect's own relaxation in HSE06 gained 0.01 eV at +2, 0.01 eV at +1, 0.01 eV at 0, 0.01 eV at −1, 0.02 eV at −2, 0.02 eV at −3 and 0.01 eV at −4."], "on DD-RSH-CAM": ["Our DFT code then relaxed the perfect cell and seven of the defect's structures in DD-RSH-CAM, on the same lattice but without dispersion forces. The perfect cell's atoms hardly moved. The valence-band top is the perfect cell's highest level, moved by DD-RSH-CAM's step from its k-point to the true top, and the gap of 1.0 eV is DD-RSH-CAM's by our DFT code. DD-RSH-CAM's share of exact exchange falls from 100% at short range to 7% at long range, which is the inverse of the crystal's electronic permittivity, and is half way between at 0.4 Å.", "At each structure's end our DFT code searched for a lower electronic state, with the net spin free. The atoms were held in that search, so it can miss a state that is lower only once they have moved. For the states that count it found none more than 0.03 eV lower.", "With r²SCAN+rVV10, VASP also relaxed the states that are stable or nearly so in a larger supercell, of 128 atoms whose images lie 17.3 Å apart, and corrected them likewise. That changed their energies by +0.24 eV at 0 and +0.20 eV at −1. In that cell they and the perfect crystal were last relaxed with four k-points in place of one, which by itself changed their energies by up to 0.07 eV. But at −1 the run with four can't be used, as it didn't finish, moved the far atoms too or brought one of the defect's levels into a band. So the energy there is less sure, and takes that change from the nearest charge that has its own. DD-RSH-CAM wasn't run in that cell, and its energies at those charges are given the same changes. Any other charge takes the change of the nearest one that was repeated.", "The defect is neutral at every Fermi level, with no level found in the gap. No positive state was found to be stable in the gap (though the crossing (+2/0) lies only 0.05 eV inside the valence band). No negative state was found to be stable in the gap (though the crossing (0/−1) lies only 0.09 eV inside the conduction band).", "Counting from the valence-band top, the study from r²SCAN+rVV10's energies, in HSE06's gap of 0.9 eV, has no level in the gap.", "At a charge of 0, it has 6 Sb at 2.93 to 3.29 Å and 3 Ga at 3.01 to 3.05 Å, where Ga had 4 Sb at 2.64 Å (of which 1 Sb is now 4.20 Å away), and lies 2.2 Å off the site.", "At a charge of +2 it can rearrange, but the best such structure that was found misses being stable by 0.10 eV where it comes nearest: it has 6 Sb at 3.00 to 3.58 Å and 4 Ga at 3.64 Å, where Ga had 4 Sb at 2.64 Å, and lies 1.3 Å off the site, and 2 Sb atoms have moved 0.8 Å away from the defect's site.", "The defect's own relaxation in DD-RSH-CAM gained 0.03 eV at +2, 0.01 eV at +1, 0.03 eV at 0, 0.02 eV at −1, 0.04 eV at −2, 0.04 eV at −3 and 0.03 eV at −4."]}, "run_times": ["HSE06 single point, with a search for lower states, in our DFT code (54 atoms): 277 s on 8 vCPUs (AMD EPYC).", "HSE06 relaxation, with a search for lower states, in our DFT code, 8 runs (54 atoms): 534 to 3,575 s each on 8 vCPUs (Intel Xeon).", "HSE06 band edges of the host in our DFT code (2 atoms): 10 s on 16 vCPUs (Intel Xeon).", "DD-RSH-CAM single point, with a search for lower states, in our DFT code (54 atoms): 425 s on 8 vCPUs (AMD EPYC).", "DD-RSH-CAM relaxation, with a search for lower states, in our DFT code, 8 runs (54 atoms): 509 to 2,824 s each on 8 vCPUs (AMD EPYC, Intel Xeon).", "DD-RSH-CAM band edges of the host in our DFT code (2 atoms): 18 s on 16 vCPUs (Intel Xeon).", "HSE06 single point of a reference in our DFT code, 2 runs (2 to 4 atoms): 19 to 39 s each on 8 vCPUs (AMD EPYC).", "r²SCAN+rVV10 single point, with a search for lower states, in our DFT code, 2 runs (54 atoms): 72 to 100 s each on 8 vCPUs (AMD EPYC, Intel Xeon).", "r²SCAN+rVV10 single point of a reference in our DFT code, 2 runs (2 to 4 atoms): 5 to 6 s each on 8 vCPUs (AMD EPYC)."]}